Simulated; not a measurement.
{"formula": "C2H5CdN3O5S", "space_group": "P-1", "property": "surface energy and band edges", "of": {"face": "(1 1 0)", "termination": "H, with H at 0.23 Å, H at 0.33 Å, H at 0.59 Å, O at 0.67 Å, O at 0.76 Å, CN at 1.10 Å and H at 1.79 Å beneath it as cut"}, "method": {"name": "r²SCAN+rVV10 on a slab, with HSE06 for the band edges that are marked so", "program": "dft", "known_error": "In our tests on ten faces, ionisation energies were on average 0.4 eV off in HSE06 and 0.8 in r²SCAN, and up to 1.1 and 1.7 too low (MgO), and seven faces' affinities 0.3 and 0.4 eV off on average, and up to 0.9 and 1.2; the surface energy is untested."}, "notes": ["The band edges are the crystal's own, and leave out the face's states in the gap.", "The cut isn't flat, but goes round some atoms.", "The cut breaks 2.3 Cd–O (2.30 Å) bonds per nm², besides 4.6 H···O (1.63 to 1.78 Å) hydrogen bonds, for the two new faces together.", "The slab is bare and stoichiometric. A learned potential (PET-OMat) chose its cut and starting positions, from which r²SCAN+rVV10 relaxed it, with its middle held. A reconstruction may have been missed.", "The remaining notes are on the crystal's structure and ground state.", "The gap in r²SCAN+rVV10 is typically 20 to 30% too narrow, by our tests."], "caution": "Some of these results are doubtful; see the notes after them.", "values": {"surface_energy_J_per_m2": 0.36, "ionisation_energy_eV": 6.86, "electron_affinity_eV": 1.74, "ionisation_energy_hse06_eV": 7.66, "electron_affinity_hse06_eV": 1.27, "gap_at_face_eV": 4.6, "filled_surface_states_above_valence_top_eV": 0.3, "empty_surface_states_below_conduction_bottom_eV": 0.21, "tensile_surface_stress_averaged_over_directions_N_per_m": 0.0, "outer_atoms_move_out_from_slab_middle_A": {"H": -0.1}}, "structure": {"cell": {"a": 5.517, "b": 7.774, "c": 9.347, "alpha": 77.82, "beta": 72.68, "gamma": 86.57}, "sites": [["Cd", "1a", 0, 0, 0], ["Cd", "1h", 0.5, 0.5, 0.5], ["C", "2i", 0.0034, 0.5663, 0.7706], ["C", "2i", 0.2958, 0.7301, 0.773], ["O", "2i", 0.2233, 0.2657, 0.5339], ["O", "2i", 0.2565, 0.9476, 0.1593], ["O", "2i", 0.2935, 0.6954, 0.3517], ["O", "2i", 0.3324, 0.137, 0.8034], ["O", "2i", 0.4615, 0.6811, 0.0841], ["N", "2i", 0.0889, 0.3419, 0.1208], ["N", "2i", 0.0951, 0.7629, 0.8824], ["N", "2i", 0.2468, 0.6084, 0.7011], ["H", "2i", 0.0379, 0.2763, 0.5642], ["H", "2i", 0.1065, 0.5262, 0.2558], ["H", "2i", 0.2704, 0.3395, 0.044], ["H", "2i", 0.2574, 0.1924, 0.6247], ["H", "2i", 0.4762, 0.7953, 0.7444], ["S", "2i", 0.4203, 0.7976, 0.1941]], "relaxed_in": "r²SCAN+rVV10", "starting_structure": "a measured one from the Crystallography Open Database", "slab": {"atoms": 170, "thickness_A": 21.6, "surface_cell": {"a": 9.35, "b": 9.26, "gamma": 90.0}}}, "ground_state": {"method": "r²SCAN+rVV10", "program": "dft", "energy_above_hull_meV_per_atom": 146, "magnetic_order": "none"}, "notes_on_the_results": {"notes": ["Relaxing moves H atoms by up to 2.6 Å, so the values are of a face that has rearranged, and may no longer end as it was cut."]}, "run_times": {"this_property": ["The learned potential PET-OMat, first guess at the structure, which DFT may not use (34 atoms): 17 s on 4 vCPUs (Intel Xeon).", "The learned potential PET-OMat, screening and relaxations of candidate slabs, 4 runs: from 3.7 min (at most 128 atoms, 1 face) to 10 min (at most 128 atoms, 12 faces) on 16 vCPUs (Intel Xeon), summing to 30 min.", "r²SCAN+rVV10 relaxation in a fixed cell, 6 runs (cell with vacuum): from 47 s (102 atoms, 6 k-points, 8 steps) to 2.5 min (204 atoms, 4 k-points, 7 steps) on 16 vCPUs, summing to 9.6 min.", "r²SCAN+rVV10 single point, 11 runs: from 7 s (34 atoms, 48 k-points) to 98 s (170 atoms, 9 k-points, cell with vacuum) on 16 vCPUs, summing to 6.1 min.", "r²SCAN+rVV10 single point with band energies, 5 runs: from 5 s (34 atoms, 16 k-points, bands at 1 k-point) to 2.8 min (170 atoms, 9 k-points, bands at 14 k-points, cell with vacuum) on 16 vCPUs, summing to 6.7 min.", "HSE06 single point with band energies (34 atoms, 16 k-points, bands at 2 k-points): 21 s on 16 vCPUs (AMD EPYC).", "HSE06 single point, 2 runs (cell with vacuum): 1.8 min (102 atoms, 4 k-points) and 1.8 min (136 atoms, 2 k-points) on 16 vCPUs (AMD EPYC).", "Together these used 15 vCPU-hours.", "These runs were for 3 cuts of its faces together."]}}